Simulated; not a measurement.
{"formula": "DyPSe3S", "space_group": "P-1", "property": "point defect", "of": {"defect": "Pm on Dy's site"}, "method": {"name": "HSE06 supercell at one k-point, with the atoms held where r²SCAN+rVV10 left them after a search in PBEsol, and corrected for its size, with the 4f electrons of Pm held in the core, as many as Pm³⁺ has", "program": "VASP 6.6.1, with our DFT code for the band gap and the permittivities, and pydefect 0.10.1 for the correction", "known_error": "This sort of defect wasn't checked systematically, but donors' levels deeper than 0.1 eV were 0.3 eV from measured ones on average, and anion vacancies' 0.5 eV; any level at which the 4f shell of Pm gains or loses an electron is missing, and so is any charge that needs one."}, "notes": ["Charges from +2 to −2 were calculated, in a supercell of 48 atoms whose images lie 11.0 Å apart. There, at one mean-value k-point, away from Γ, VASP relaxed 17 defect structures with PBEsol, and then, with r²SCAN+rVV10, the best at each charge that the defect held. A relaxation stops, often at its first step in the second functional, once it is predicted to gain under 4 meV more in the first or 8 meV in the second, and that gain is counted. One that runs out of steps may have up to 50 meV left. The size correction (after Kumagai and Oba) uses a static permittivity of 5.5 to 10.9 by axis.", "The 4f electrons of Pm are held in the core, so any band edge, level or trapping that they would bring is left out.", "An electron that might trap itself beside it wasn't sought. Only the nearest neighbours are listed, so longer bonds may be left out.", "The remaining notes are on the crystal's structure and ground state.", "Dy is calculated as trivalent, with its 4f electrons held in the core, so their moment and levels are left out. Its PAW file is pslibrary's, regenerated with an added f projector that was set by agreement with VASP.", "The gap in r²SCAN+rVV10 is typically 20 to 30% too narrow, by our tests."], "caution": "Some of these results are doubtful; see the notes after them.", "values": {"host_band_gap_eV": 2.12, "stable_charges": null, "transition_levels": [{"charges": "+1/0", "above_valence_band_eV": null, "below_conduction_band_eV": null}]}, "structure": {"cell": {"a": 6.641, "b": 6.8, "c": 7.163, "alpha": 84.93, "beta": 88.43, "gamma": 80.18}, "sites": [["Dy", "2i", 0.2116, 0.1968, 0.0656], ["P", "2i", 0.3076, 0.7705, 0.7989], ["Se", "2i", 0.0737, 0.0423, 0.7344], ["Se", "2i", 0.1222, 0.5321, 0.7683], ["Se", "2i", 0.4267, 0.2612, 0.3841], ["S", "2i", 0.3951, 0.7777, 0.073]], "relaxed_in": "r²SCAN+rVV10", "starting_structure": "a calculated one from the Open Quantum Materials Database"}, "ground_state": {"method": "r²SCAN+rVV10", "program": "our DFT code", "energy_above_hull_meV_per_atom": 12, "magnetic_order_without_4f_moments": "none"}, "notes_on_the_results": {"notes": ["VASP then ran HSE06 on four of the defect's structures and on the perfect cell, with the atoms held. Those are the states that were stable in r²SCAN or might become so, and the hybrid hasn't tested any other charge. The valence-band top is the perfect cell's highest level, moved by r²SCAN's step from its k-point to the true top, and the gap of 2.1 eV is HSE06's by our DFT code. The 4f electrons of Dy are held in the core, so any band edge, level or trapping that they would bring is left out.", "The study in r²SCAN has these doubts. A hole traps itself beside it by 0.29 eV, and in the perfect crystal by 0.25 eV, so the defect hardly binds it, and the energy and levels at a charge of +1 aren't counted. The hybrid ran only on its structures, so a level beside a charge of +1 isn't settled here either.", "As the Fermi level rises through the gap, the defect's charge seems to go from +1 to 0. (+1/0) isn't settled, and came out 0.07 eV above the valence-band top and 2.06 eV below the conduction-band bottom. No negative state was found to be stable in the gap (though the crossing (0/−1) lies only 0.24 eV inside the conduction band).", "Counting from the valence-band top, the study from r²SCAN+rVV10's energies, in the same gap, has (+1/0) at 0.29 eV. That study's energy at a charge of +1 isn't plain r²SCAN's, whose self-interaction tends to spread a carrier. The trapped hole's energy is taken from its orbital, as calculated in the same structure without that carrier. Not all of that study's levels are settled.", "At a charge of 0, it has 2 S at 2.86 to 2.97 Å, 5 Se at 2.90 to 3.01 Å and 1 P at 3.46 Å, where Dy had 2 S at 2.80 to 2.90 Å, 5 Se at 2.83 to 2.97 Å and 1 P at 3.41 Å. At a charge of +1, with one unpaired electron and 82% of the atoms' spin on two Se, it has 2 S at 2.85 to 2.98 Å, 5 Se at 2.95 to 3.05 Å and 1 P at 3.57 Å, where Dy had 2 S at 2.80 to 2.90 Å, 5 Se at 2.83 to 2.97 Å and 1 P at 3.41 Å."]}, "run_times": {"this_property": ["Our DFT code, r²SCAN single point (12 atoms, 36 k-points): 14 s on 4 vCPUs (Intel Xeon).", "Our DFT code, r²SCAN single point (12 atoms, 140 k-points): 19 s on 16 vCPUs (Intel Xeon).", "Our DFT code, r²SCAN single point with band energies, 2 runs (12 atoms, 36 k-points): 10 s (bands at 66 k-points) and 12 s (bands at 126 k-points) on 16 vCPUs (AMD EPYC).", "Our DFT code, r²SCAN single point with band energies, 2 runs (12 atoms): 24 s (36 k-points, bands at 15 k-points) and 33 s (60 k-points, bands at 4 k-points) on 4 vCPUs (Intel Xeon).", "Our DFT code, HSE06 single point with band energies (12 atoms, 36 k-points, bands at 5 k-points): 3.9 min on 16 vCPUs (AMD EPYC).", "Our DFT code, r²SCAN DFPT Γ-point phonons, permittivity and Born charges with their ground state (12 atoms, 48 k-points, 576-point k-mesh for the field's response in a reduced basis): 11 min on 16 vCPUs (AMD EPYC).", "pydefect, finite-size charge corrections, 25 runs: 2 to 7 s each on 4 vCPUs, summing to 96 s.", "Its runs, timed or not, include those on the perfect crystal, and the semilocal search for the defect's structures."]}}